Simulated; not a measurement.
{"formula": "Nb", "space_group": "Im-3m", "property": "relaxed structure and ground state", "method": {"name": "PBE+D3", "program": "dft", "in_general": "The crystal is relaxed with density functional theory in a plane-wave PAW code, using PBE+D3, with spin. That is PBE, a GGA functional, with the D3(BJ) correction for dispersion forces. DFT starts from a learned potential's guess (PET-MAD or PET-OMat) where that lies near the starting structure, and from the starting structure too where the guess goes far. A few collinear magnetic orders are tried wherever a moment survives, and the relaxation keeps the starting symmetry unless such an order lowers it. All this is at 0 K, for perfectly ordered crystals, without zero-point energy, spin–orbit coupling or a Hubbard U."}, "values": {"volume_Å3_per_atom": 17.41, "density_g_per_cm3": 8.86, "formation_energy_eV_per_atom": 0.0, "band_gap_eV": 0.0, "magnetic_order": "none"}, "structure": {"cell": {"a": 3.265}, "sites": [["Nb", "2a", 0, 0, 0]], "relaxed_in": "PBE+D3", "starting_structure": "a measured one from the Crystallography Open Database", "before_relaxation": {"space_group": "Im-3m", "cell": {"a": 3.306}, "sites": [["Nb", "2a", 0, 0, 0]]}}, "measured": ["Measured at an unlisted temperature: a = 3.300 Å (Wyckoff, Crystal Structures, volume 1, 1963; COD 9008546). The relaxed volume is 3.1% smaller.", "The calculation began from the structure of COD 1539041 (Roberge, Journal of the Less-Common Metals 40, 161, 1975)."], "notes_on_the_results": {"notes": ["Relaxed Nb: space group Im-3m, 1 atom in the primitive cell, 17.41 Å³ per atom, 8.86 g/cm³", "Neighbours: Nb has 14 Nb (8 at 2.83 and 6 at 3.27 Å).", "Formation energy: 0.000 eV per atom, from bcc Nb (space group Im-3m).", "Magnetism: no moments. No lower state came from starting with parallel or opposed spins.", "Band gap (PBE+D3): none, so it is a metal. The density of states at the Fermi level, averaged over about 0.1 eV, is 1.44 per eV per atom."]}, "run_times": {"this_calculation": ["PBE+D3 single point, 7 runs: from 1 s (1 atom, 8×8×8 k-mesh, spin-polarised) to 3 s (2 atoms, 2,048 k-points, spin-polarised, light settings) on 4 vCPUs (AMD EPYC), summing to 10 s.", "PBE+D3 relaxation, 2 runs (1 atom): 3 s (17×17×17 k-mesh, 6 steps) and 3 s (23×23×23 k-mesh, 4 steps) on 4 vCPUs (AMD EPYC).", "PBE+D3 single point with band energies (1 atom, 14×14×14 k-mesh, bands at 376 k-points): 1 s on 4 vCPUs (AMD EPYC).", "s-dftd3, D3 dispersion energies at several volumes (1 atom): 1 s on 4 vCPUs (AMD EPYC).", "Together these used 72 vCPU-seconds."]}}